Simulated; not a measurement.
{"formula": "MgCdTe2", "space_group": "P3m1", "property": "band gap", "method": {"name": "HSE06, without phonons or spin–orbit coupling, but for the values that name the coupling", "program": "dft", "known_error": "In our tests on 150 semiconductors to which it gave 1 to 4 eV, HSE06 missed the measured gap by 0.3 eV on average, and was up to about 1 eV too narrow in ionic ones."}, "notes": ["HSE06's band edges were sought on its k-mesh, at points where the ground state's bands lie at or near their edges, and where its own levels pointed to a narrower gap. So a place that symmetry doesn't fix is usually taken from those bands, and is only rough.", "The change that spin–orbit coupling makes to the gap is from HSE06 made self-consistent with it.", "In our tests on 16 gaps under 4 eV, HSE06 with the coupling was 0.2 eV narrower than measured on average, and it can be 1 eV narrower in an ionic crystal.", "Coordinates of k are in the reciprocal axes of the conventional cell."], "caution": "The crystal's structure or ground state is in some doubt; see the notes after the results.", "values": {"band_gap_eV": 1.83, "gap_type": "indirect", "valence_top_at": "Γ", "conduction_bottom_at": "near k = (0.46, 0, 0.37)", "least_direct_gap_eV": 1.89, "least_direct_gap_at": "Γ", "band_gap_with_spin_orbit_eV": 1.52, "least_direct_gap_with_spin_orbit_eV": 1.6}, "structure": {"cell": {"a": 4.405, "c": 7.344}, "sites": [["Mg", "1a", 0, 0, 0], ["Cd", "1b", "1/3", "2/3", 0.4666], ["Te", "1b", "1/3", "2/3", 0.841], ["Te", "1c", "2/3", "1/3", 0.2866]], "relaxed_in": "r²SCAN+rVV10", "starting_structure": "a calculated one from the Alexandria database"}, "ground_state": {"method": "r²SCAN+rVV10", "program": "dft", "energy_above_hull_meV_per_atom": 77, "band_gap_eV": 1.54, "band_gap_with_spin_orbit_eV": 1.27, "magnetic_order": "none"}, "notes_on_the_results": {"notes": ["The remaining notes are on the crystal's structure and ground state.", "Another structure of this formula, one from the Materials Project in space group R3m, lies 75 meV per atom below the crystal."]}, "run_times": {"this_property": ["HSE06 single point with band energies, 2 runs (4 atoms): 9 s (36 k-points, bands at 1 k-point) and 17 s (75 k-points, bands at 6 k-points) on 16 vCPUs (AMD EPYC).", "HSE06+SOC single point with band energies (4 atoms, 36 k-points, bands at 1 k-point): 47 s on 16 vCPUs (AMD EPYC).", "Together these used 19 vCPU-minutes."]}}